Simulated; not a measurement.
{"formula": "Ba3CdTa2O9", "space_group": "P-3m1", "property": "quasiparticle band gap", "method": {"name": "G₀W₀ from r²SCAN, without phonons or spin–orbit coupling, but for the values that name the coupling", "program": "dft", "known_error": "In our tests on 47 oxides of early transition metals, G₀W₀ from r²SCAN was nearly always too wide: by 0.3 eV on average against ten band gaps, and by 1.2 against 37 edges of absorption. With Ti, V or Cr that is probably partly because our basis is incomplete."}, "notes": ["For the gap with spin–orbit coupling, each band edge is moved as the coupling moves it in r²SCAN.", "Excitons absorb light below this gap: by some tens of meV in a covalent semiconductor, by up to several tenths of an eV in an oxide, and by 1 to 4 eV where molecular ions or separate groups, such as NO₂⁻ or VO₄³⁻, hold them.", "The DFT code gives the quasiparticle levels, and our own scripts extrapolate them in plane waves and k-points and interpolate them onto a denser mesh of k-points.", "Coordinates of k are in the reciprocal axes of the conventional cell."], "values": {"band_gap_eV": 5.56, "gap_type": "indirect", "valence_top_at": "A", "conduction_bottom_at": "Γ", "least_direct_gap_eV": 5.73, "least_direct_gap_at": "A", "numerical_error_eV": 0.08, "quasiparticle_weight_at_valence_top": 0.77, "quasiparticle_weight_at_conduction_bottom": 0.81, "gap_between_the_same_states_in_r²SCAN_eV": 4.11, "gap_between_the_same_states_with_bare_exchange_eV": 14.0, "band_gap_with_spin_orbit_eV": 5.41, "least_direct_gap_with_spin_orbit_eV": 5.56}, "structure": {"cell": {"a": 5.885, "c": 7.273}, "sites": [["Ba", "1a", 0, 0, 0], ["Ba", "2d", "1/3", "2/3", 0.3369], ["Cd", "1b", 0, 0, 0.5], ["Ta", "2d", "1/3", "2/3", 0.832], ["O", "3e", 0.5, 0, 0], ["O", "6i", 0.1767, 0.8233, 0.6864]], "relaxed_in": "r²SCAN", "starting_structure": "a calculated one from the Materials Project"}, "ground_state": {"method": "r²SCAN", "program": "dft", "energy_above_hull_meV_per_atom": 0, "band_gap_eV": 4.1, "band_gap_with_spin_orbit_eV": 3.96, "magnetic_order": "none"}, "notes_on_the_results": {"notes": ["In r²SCAN the valence-band top lies elsewhere, at a point near k = (0.16, 0.16, 0). G₀W₀ puts the band there 0.06 eV below its own top.", "On 36 k-points, with the screening and the empty bands cut off at 100 eV, G₀W₀'s gap is an unconverged 5.26 eV. Extrapolating the mesh, from 18 and 36 points, changes that by 0.00 eV. Extrapolating the basis, by runs with harder PAW files and cutoffs of up to 260 eV on a coarser mesh, and by a remainder that is fitted to higher cutoffs in small cells, changes it by +0.31 eV. The numerical error is about ±0.08 eV, mostly from the basis."]}, "run_times": {"this_property": ["G₀W₀@r²SCAN quasiparticle energies with their ground state, 3 runs (15 atoms): from 15 s (2×2×2 k-mesh, 560 bands, 100 eV screening cutoff) to 28 s (2×2×2 k-mesh, 612 bands, 105 eV screening cutoff) on 4 vCPUs (AMD EPYC), summing to 66 s.", "G₀W₀@r²SCAN quasiparticle energies with their ground state, 3 runs (15 atoms): from 18 s (36 k-points, 560 bands, 100 eV screening cutoff) to 49 s (2×2×2 k-mesh, 2,156 bands, 260 eV screening cutoff) on 16 vCPUs, summing to 91 s.", "r²SCAN single point with band energies, 2 runs (15 atoms, 4×4×4 k-mesh): 6 s (bands at 1 k-point) and 11 s (bands at 7 k-points) on 4 vCPUs.", "r²SCAN+SOC single point with band energies (15 atoms, 4×4×4 k-mesh, with a search for the band edges over many further k-points): 31 s on 4 vCPUs (Intel Xeon 6975P-C).", "Together these used 32 vCPU-minutes."]}}